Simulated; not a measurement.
{"formula": "ScTaRu2", "space_group": "P4/mmm", "property": "Bader charges", "method": {"name": "r²SCAN, with Bader's analysis of the density", "program": "our DFT code", "known_error": "In our tests on over 100 crystals, our DFT code's and VASP's mean charges of an element differed by 0.01 e in the median, and by about 0.3 e at most, in perchlorates, where our DFT code's match a calculation with all the electrons."}, "notes": ["A Bader charge is not an oxidation state: in a salt it's usually smaller, and in an alloy it also counts how the atoms share the space.", "Our own script averages the atoms' charges, and gives any maximum of the density on a bond between two like atoms of a non-metal or metalloid to those atoms.", "Electrons between the atoms, as in an electride, count as an atom's unless the density has a maximum there.", "The values leave out spin–orbit coupling."], "structure": {"cell": {"a": 3.165, "c": 6.397}, "sites": [["Sc", "1a", 0, 0, 0], ["Ta", "1b", 0, 0, 0.5], ["Ru", "2h", 0.5, 0.5, 0.2623]], "relaxed_in": "r²SCAN", "starting_structure": "a calculated one from the Open Quantum Materials Database"}, "values": {"mean_charges_e": {"Sc": 1.53, "Ta": 1.31, "Ru": -1.42}, "mean_basin_volumes_Å3": {"Sc": 9.9, "Ta": 13.2, "Ru": 20.5}}, "ground_state": {"method": "r²SCAN", "program": "our DFT code", "energy_above_hull_meV_per_atom": 0, "magnetic_order": "none"}, "run_times": {"this_property": ["Our DFT code, r²SCAN single point with Bader charges (4 atoms, 3,150 k-points): 21 s on 4 vCPUs (AMD EPYC)."]}}